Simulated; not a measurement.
{"formula": "Ru2Rh", "space_group": "Cm", "property": "plasma frequency and Fermi velocity", "method": {"name": "r²SCAN", "program": "The DFT code and BoltzTraP2 26.3.1", "known_error": "In our tests on 28 metals, its plasma frequencies missed the measured ones by 13% in the median and were mostly too high, most of all in the magnets Fe and FeSn, at 1.7 and 2.6 times the measured."}, "notes": ["BoltzTraP2 interpolated the bands from 1926 irreducible k-points. The sums over the Fermi surface are at 300 K, without spin–orbit coupling. The plasma frequency is Drude's, unscreened. All electrons are taken to have one mean free path λ, which isn't calculated. Correlations that make electrons heavier are left out."], "caution": "The crystal's structure or ground state is in some doubt; see the notes after the results.", "values": {"plasma_frequency_eV": 6.86, "rms_fermi_velocity_1e5_m_per_s": 5.42, "resistivity_times_mean_free_path_1e-16_ohm_m2": 5.99, "lowest_plasma_frequency_eV": 6.22, "highest_plasma_frequency_eV": 7.67, "resistivity_times_mean_free_path_along_best_axis_1e-16_ohm_m2": 4.88, "resistivity_times_mean_free_path_along_worst_axis_1e-16_ohm_m2": 7.5}, "structure": {"cell": {"a": 9.767, "b": 2.702, "c": 6.347, "beta": 103.79}, "sites": [["Ru", "2a", 0, 0, 0], ["Ru", "2a", 0.0557, 0, 0.6129], ["Ru", "2a", 0.3346, 0, 0.6666], ["Ru", "2a", 0.6651, 0, 0.3363], ["Rh", "2a", 0.39, 0, 0.2812], ["Rh", "2a", 0.7208, 0, 0.9421]], "relaxed_in": "r²SCAN", "starting_structure": "a calculated one from the Alexandria database"}, "ground_state": {"method": "r²SCAN", "program": "dft", "energy_above_hull_meV_per_atom": 20, "magnetic_order": "none"}, "notes_on_the_results": {"notes": ["The plasma frequency is 7.67 eV along b, 6.61 at 14° from a and 6.22 at 14° from the normal to the ab plane, with a root mean square of 6.86. On their own k-mesh, these sums have 0.83 states per eV and atom at the Fermi level.", "The resistivity times λ is 4.88 × 10⁻¹⁶ Ω m² along b, 6.16 at 19° from a and 7.50 at 19° from the normal to the ab plane, with a harmonic mean of 5.99.", "The remaining notes are on the crystal's structure and ground state.", "The crystal lies 20 meV per atom above another structure of this formula, one from Alexandria in space group Cmcm."]}, "run_times": {"this_property": ["r²SCAN single point with band energies (6 atoms, 576 k-points, bands at 262 k-points): 39 s on 4 vCPUs (Intel Xeon).", "r²SCAN single point with band energies, 5 runs (6 atoms, 576 k-points): from 19 s to 24 s (both of those: bands at 320 k-points) on 16 vCPUs (Intel Xeon), summing to 1.8 min.", "BoltzTraP2, band interpolation and Boltzmann transport, 3 runs (6 atoms): from 12 s (11 bands, 262 irreducible k-points) to 35 s (12 bands, 1,926 irreducible k-points) on 4 vCPUs (AMD EPYC), summing to 64 s.", "Together these used 36 vCPU-minutes."]}}